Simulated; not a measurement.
{"material": "ScSn₂ on Si(001)", "family": "metallic compounds on silicon and germanium", "design": {"semiconductor": "Si", "face": "(001)", "contact": "ScSn2"}, "name": "ScSn₂ on Si(001)", "semiconductor": "Si", "semiconductor_face": "(001)", "contact": "ScSn2", "contact_structure": "relaxed from COD 2003934", "contact_space_group": "I4_1/amd", "spin": "none, so any magnetic order is left out", "terminating_element": null, "segregated_element": null, "method": "Periodic cells of alternating semiconductor and contact, each with two interfaces and its own orientation of the contact, which takes the strain. The learned potential PET-MAD chose each cell's endings and arrangement. Our DFT code then relaxed all but the semiconductor's middle in r²SCAN (PAW, 480 eV). A barrier joins r²SCAN's Fermi level to the bulk's HSE06 band edges through the electrostatic potential in that middle, with spin–orbit coupling in the valence edge. It and the interface energy are means of the cell's two interfaces. The interface energy is against the bulk semiconductor and the strained contact, whose strain energy is the learned potential's, at the chemical potentials given, which are in the middle of any range that is left free, and against the pure element for any added atoms. That with no reservoir has each cell at the potentials that favour it least, of those that the two crystals allow. A relaxation has settled once its forces are under 0.12 eV/Å and the next step promises under 0.03 eV, or once they are under 0.35 eV/Å and two steps have gained under 0.03 eV.", "check_against_measurements": {"summary": "This method failed its comparison with measurements on such contacts. Against published barriers of 12 compound contacts on Si and Ge, half of them sputtered nitrides and most with one reading, it was 0.30 eV off (root mean square). The difference between two contacts was 0.36 eV off, which is worse than the 0.26 eV of predicting none, and had the right sign in only 7 of 18 pairs that differ by 0.2 eV or more. Three of the nitrides, including the worst miss, had an amorphous layer at the interface, which the calculation lacks, but it fails without them too. SiGe and interface energies are unchecked. So these values are this method's, and aren't known to be a real contact's.", "properties": {}}, "notes": ["with one cell, the barrier is that of the arrangement found, and another search could give a different one", "every interface is clean and at 0 K; the search lets the outer 3 to 4 Å of each crystal mix, which for a reactive metal can take up most or all of the contact, as that may be only 11 Å thick", "the search is short and can miss the lowest arrangement, and the barriers have no image lowering or band bending", "the k-mesh is shifted to leave out the zone's centre, so states at a band's very edge aren't sampled; a negative barrier means that the Fermi level lies in the band, and its size is rough", "VASP supplied the band edges' small steps from the k-mesh to the true extrema, and the spin–orbit shift"], "electron_barrier_eV": 0.12, "hole_barrier_eV": 1.0, "hse06_band_gap_eV": 1.12, "interface_energy_J_per_m2": 0.64, "interface_energy_with_no_reservoir_J_per_m2": 1.38, "values_are": "means over the cells", "cells_without_a_result": 0, "barrier_standard_error_eV": 0.14, "barrier_standard_error_is": "from the 0.14 eV by which such a contact's cells usually scatter", "chemical_potentials_against_the_elements_eV": {"Si": 0.0, "Sc": -0.85, "Sn": -0.43}, "cells": [{"contact_face": "(001)", "contact_strains_percent": [1.5, 1.5], "area_angstrom2": 74.0, "formula": "Sc36Si90Sn56", "electron_barrier_eV": 0.12, "hole_barrier_eV": 1.0, "interface_energy_J_per_m2": 0.64, "k_mesh": [4, 4, 1], "largest_force_eV_per_angstrom": 0.055, "relaxation_settled": true, "thickest_mixed_layer_angstrom": 0.6, "contact_atoms": 92, "contact_atoms_over_3.6_angstrom_from_the_semiconductors": 73, "structure_from_the_learned_potential": {"lattice_angstrom": [[3.846, 7.693, 0.0], [-7.693, 3.846, 0.0], [-0.447, -3.401, 53.605]], "species": ["Sc", "Sc", "Sc", "Sc", "Sn", "Sn", "Sn", "Sn", "Sn", "Sn", "Sn", "Sn", "Sc", "Sc", "Sc", "Sc", "Si", "Si", "Si", "Si", "Si", "Sc", "Sc", "Si", "Si", "Si", "Si", "Si", "Si", "Si", "Si", "Si", "Si", "Si", "Si", "Si", "Si", "Si", "Si", "Si", "Si", "Si", "Si", "Si", "Si", "Si", "Si", "Si", "Si", "Si", "Si", "Si", "Si", "Si", "Si", "Si", "Si", "Si", "Si", "Si", "Si", "Si", "Si", "Si", "Si", "Si", "Si", "Si", "Si", "Si", "Si", "Si", "Si", "Si", "Si", "Si", "Si", "Si", "Si", "Si", "Si", "Si", "Si", "Si", "Si", "Si", "Si", "Si", "Si", "Si", "Si", "Si", "Si", "Si", "Si", "Si", "Si", "Si", "Si", "Si", "Si", "Si", "Si", "Sc", "Sc", "Si", "Si", "Si", "Si", "Si", "Sc", "Sc", "Sc", "Sn", "Sc", "Sn", "Sn", "Sn", "Sn", "Sn", "Sn", "Sn", "Sc", "Sc", "Sc", "Sc", "Sn", "Sn", "Sn", "Sn", "Sn", "Sn", "Sn", "Sn", "Sc", "Sc", "Sc", "Sc", "Sn", "Sn", "Sn", "Sn", "Sn", "Sn", "Sn", "Sn", "Sc", "Sc", "Sc", "Sc", "Sn", "Sn", "Sn", "Sn", "Sn", "Sn", "Sn", "Sn", "Sc", "Sc", "Sc", "Sc", "Sn", "Sn", "Sn", "Sn", "Sn", "Sn", "Sn", "Sn", "Sc", "Sc", "Sc", "Sc", "Sn", "Sn", "Sn", "Sn", "Sn", "Sn", "Sn", "Sn"], "cartesian_positions_angstrom": [[-0.037, 3.804, -16.706], [1.896, 7.66, -16.692], [-1.98, 9.583, -16.694], [-3.898, 5.759, -16.565], [-0.963, 6.718, -16.187], [-2.976, 2.891, -16.173], [-6.796, 4.775, -16.125], [-4.826, 8.578, -16.105], [-1.146, 1.718, -14.12], [1.018, 5.931, -14.106], [-2.949, 7.453, -13.896], [-4.804, 4.075, -13.92], [-1.708, 4.64, -13.893], [-3.667, 10.419, -13.826], [-0.242, 8.778, -13.839], [-6.175, 6.884, -13.661], [-4.541, 7.66, -11.627], [-2.971, 3.877, -11.59], [-0.374, 3.892, -11.547], [0.759, 7.621, -11.574], [3.135, 7.746, -11.559], [-5.732, 3.772, -11.042], [-1.869, 7.781, -11.037], [-3.8, 5.781, -10.32], [-3.671, 1.924, -10.297], [-3.963, 9.6, -10.29], [-0.093, 1.955, -10.226], [0.065, 5.76, -10.187], [-5.758, 5.758, -8.921], [-1.896, 9.618, -8.906], [-1.913, 5.83, -8.853], [1.931, 5.746, -8.769], [-1.91, 1.923, -8.742], [-5.774, 3.854, -7.522], [-1.917, 7.722, -7.478], [-5.765, 7.653, -7.483], [-1.921, 3.885, -7.48], [1.923, 7.679, -7.437], [0.001, 7.697, -6.107], [-3.849, 3.853, -6.136], [-3.85, 7.692, -6.123], [-7.684, 3.841, -6.119], [0.003, 3.846, -6.122], [0.0, 9.616, -4.76], [-3.846, 5.77, -4.76], [-3.846, 9.616, -4.76], [0.0, 1.923, -4.76], [0.0, 5.77, -4.76], [1.923, 5.77, -3.4], [-1.923, 1.923, -3.4], [-1.923, 5.77, -3.4], [-1.923, 9.616, -3.4], [-5.77, 5.77, -3.4], [1.923, 7.693, -2.04], [-1.923, 3.846, -2.04], [-1.923, 7.693, -2.04], [-5.77, 3.846, -2.04], [-5.77, 7.693, -2.04], [-3.846, 7.693, -0.68], [-7.693, 3.846, -0.68], [0.0, 3.846, -0.68], [0.0, 7.693, -0.68], [-3.846, 3.846, -0.68], [-3.846, 9.616, 0.68], [0.0, 1.923, 0.68], [0.0, 5.77, 0.68], [0.0, 9.616, 0.68], [-3.846, 5.77, 0.68], [-1.923, 5.77, 2.04], [-1.923, 9.616, 2.04], [-5.77, 5.77, 2.04], [1.923, 5.77, 2.04], [-1.923, 1.923, 2.04], [-1.923, 7.693, 3.4], [-5.77, 3.846, 3.4], [-5.77, 7.693, 3.4], [1.923, 7.693, 3.4], [-1.923, 3.846, 3.4], [0.0, 3.846, 4.76], [0.0, 7.693, 4.76], [-3.846, 3.846, 4.76], [-3.846, 7.693, 4.76], [-3.846, 11.539, 4.76], [0.002, 5.769, 6.127], [-0.001, 9.606, 6.132], [-3.845, 5.765, 6.11], [-3.845, 9.622, 6.12], [-0.006, 1.93, 6.117], [-5.767, 5.781, 7.437], [1.924, 5.821, 7.475], [-1.926, 9.574, 7.484], [-1.931, 5.728, 7.489], [-1.922, 1.912, 7.505], [-5.788, 3.846, 8.751], [1.927, 3.881, 8.75], [-1.961, 7.626, 8.858], [-1.958, 3.817, 8.909], [1.907, 7.717, 8.914], [-3.774, 11.469, 10.209], [0.101, 3.889, 10.223], [-3.928, 7.691, 10.221], [-0.054, 7.729, 10.299], [-4.021, 3.844, 10.323], [-2.015, 5.665, 11.0], [-1.992, 1.976, 11.253], [0.666, 1.895, 11.407], [-3.424, 9.542, 11.581], [-0.938, 9.623, 11.566], [0.66, 5.844, 11.59], [-4.668, 5.83, 11.636], [-3.522, 4.06, 13.49], [2.413, 6.104, 13.697], [-1.48, 8.248, 13.822], [-0.69, 5.222, 13.842], [0.514, 2.404, 14.016], [-2.338, 1.323, 14.137], [-4.28, 7.148, 14.162], [-6.336, 3.391, 14.147], [0.421, 7.069, 16.055], [-5.252, 5.223, 16.221], [-1.493, 3.338, 16.204], [-3.378, 9.128, 16.236], [-2.434, 6.204, 16.675], [-4.318, 2.323, 16.669], [1.423, 4.282, 16.718], [-0.52, 0.43, 16.718], [-1.448, 8.133, 19.052], [2.374, 6.203, 19.062], [-3.394, 4.281, 19.078], [0.477, 2.363, 19.066], [-0.514, 5.246, 19.036], [-4.332, 7.177, 19.055], [-2.411, 1.411, 19.013], [-6.279, 3.316, 19.048], [0.46, 7.16, 21.424], [-3.374, 9.09, 21.409], [-1.451, 3.312, 21.412], [-5.304, 5.246, 21.425], [-2.418, 6.201, 21.923], [1.431, 4.284, 21.921], [-4.335, 2.357, 21.916], [-0.498, 0.432, 21.918], [-0.496, 5.233, 23.963], [-4.342, 7.16, 23.964], [-2.42, 1.389, 23.962], [-6.265, 3.312, 23.956], [-1.458, 8.12, 24.454], [2.39, 6.197, 24.454], [-3.38, 4.273, 24.455], [0.466, 2.35, 24.454], [-5.301, 5.234, 26.815], [-1.454, 3.31, 26.816], [-3.377, 9.08, 26.816], [0.468, 7.157, 26.816], [-2.416, 6.195, 26.82], [1.43, 4.273, 26.822], [-4.339, 2.35, 26.82], [-0.493, 0.425, 26.82], [-4.341, 7.152, 29.179], [-0.492, 5.226, 29.18], [-6.263, 3.303, 29.178], [-2.416, 1.381, 29.18], [-3.376, 4.267, 29.678], [0.467, 2.336, 29.684], [-1.46, 8.107, 29.678], [2.392, 6.191, 29.685], [-2.42, 6.19, 31.728], [1.427, 4.265, 31.716], [-4.346, 2.344, 31.71], [-0.493, 0.419, 31.734], [-5.297, 5.221, 32.213], [-1.458, 3.301, 32.218], [-3.382, 9.075, 32.224], [0.46, 7.162, 32.211], [-4.319, 7.158, 34.563], [-0.526, 5.227, 34.544], [-6.286, 3.303, 34.575], [-2.405, 1.391, 34.558], [-3.409, 4.25, 34.612], [0.484, 2.363, 34.61], [-1.44, 8.141, 34.619], [2.349, 6.186, 34.602]]}, "structure_relaxed_in_r2scan": {"lattice_angstrom": [[3.846, 7.693, 0.0], [-7.693, 3.846, 0.0], [-0.438, -3.407, 53.555]], "species": ["Sc", "Sc", "Sc", "Sc", "Sn", "Sn", "Sn", "Sn", "Sn", "Sn", "Sn", "Sn", "Sc", "Sc", "Sc", "Sc", "Si", "Si", "Si", "Si", "Si", "Sc", "Sc", "Si", "Si", "Si", "Si", "Si", "Si", "Si", "Si", "Si", "Si", "Si", "Si", "Si", "Si", "Si", "Si", "Si", "Si", "Si", "Si", "Si", "Si", "Si", "Si", "Si", "Si", "Si", "Si", "Si", "Si", "Si", "Si", "Si", "Si", "Si", "Si", "Si", "Si", "Si", "Si", "Si", "Si", "Si", "Si", "Si", "Si", "Si", "Si", "Si", "Si", "Si", "Si", "Si", "Si", "Si", "Si", "Si", "Si", "Si", "Si", "Si", "Si", "Si", "Si", "Si", "Si", "Si", "Si", "Si", "Si", "Si", "Si", "Si", "Si", "Si", "Si", "Si", "Si", "Si", "Si", "Sc", "Sc", "Si", "Si", "Si", "Si", "Si", "Sc", "Sc", "Sc", "Sn", "Sc", "Sn", "Sn", "Sn", "Sn", "Sn", "Sn", "Sn", "Sc", "Sc", "Sc", "Sc", "Sn", "Sn", "Sn", "Sn", "Sn", "Sn", "Sn", "Sn", "Sc", "Sc", "Sc", "Sc", "Sn", "Sn", "Sn", "Sn", "Sn", "Sn", "Sn", "Sn", "Sc", "Sc", "Sc", "Sc", "Sn", "Sn", "Sn", "Sn", "Sn", "Sn", "Sn", "Sn", "Sc", "Sc", "Sc", "Sc", "Sn", "Sn", "Sn", "Sn", "Sn", "Sn", "Sn", "Sn", "Sc", "Sc", "Sc", "Sc", "Sn", "Sn", "Sn", "Sn", "Sn", "Sn", "Sn", "Sn"], "cartesian_positions_angstrom": [[-0.049, 3.824, -16.668], [1.884, 7.667, -16.692], [-1.996, 9.596, -16.642], [-3.896, 5.772, -16.562], [-0.999, 6.731, -16.216], [-2.963, 2.877, -16.206], [-6.782, 4.792, -16.154], [-4.858, 8.617, -16.117], [-1.119, 1.74, -14.135], [0.972, 5.927, -14.113], [-2.96, 7.487, -13.92], [-4.818, 4.055, -13.972], [-1.755, 4.63, -13.905], [-3.67, 10.468, -13.854], [-0.244, 8.763, -13.86], [-6.16, 6.922, -13.7], [-4.549, 7.61, -11.606], [-2.95, 3.902, -11.524], [-0.423, 3.87, -11.537], [0.776, 7.628, -11.569], [3.127, 7.734, -11.529], [-5.724, 3.736, -11.104], [-1.866, 7.795, -11.101], [-3.793, 5.777, -10.26], [-3.714, 1.92, -10.308], [-3.922, 9.581, -10.319], [-0.094, 1.945, -10.213], [0.066, 5.746, -10.203], [-5.762, 5.764, -8.896], [-1.9, 9.618, -8.866], [-1.896, 5.816, -8.833], [1.959, 5.739, -8.802], [-1.934, 1.917, -8.758], [-5.784, 3.854, -7.506], [-1.909, 7.715, -7.465], [-5.771, 7.661, -7.48], [-1.914, 3.876, -7.476], [1.92, 7.671, -7.445], [0.006, 7.694, -6.102], [-3.849, 3.853, -6.137], [-3.849, 7.692, -6.125], [-7.694, 3.842, -6.116], [0.002, 3.845, -6.118], [0.0, 9.616, -4.76], [-3.846, 5.77, -4.76], [-3.846, 9.616, -4.76], [0.0, 1.923, -4.76], [0.0, 5.77, -4.76], [1.923, 5.77, -3.4], [-1.923, 1.923, -3.4], [-1.923, 5.77, -3.4], [-1.923, 9.616, -3.4], [-5.77, 5.77, -3.4], [1.923, 7.693, -2.04], [-1.923, 3.846, -2.04], [-1.923, 7.693, -2.04], [-5.77, 3.846, -2.04], [-5.77, 7.693, -2.04], [-3.846, 7.693, -0.68], [-7.693, 3.846, -0.68], [0.0, 3.846, -0.68], [0.0, 7.693, -0.68], [-3.846, 3.846, -0.68], [-3.846, 9.616, 0.68], [0.0, 1.923, 0.68], [0.0, 5.77, 0.68], [0.0, 9.616, 0.68], [-3.846, 5.77, 0.68], [-1.923, 5.77, 2.04], [-1.923, 9.616, 2.04], [-5.77, 5.77, 2.04], [1.923, 5.77, 2.04], [-1.923, 1.923, 2.04], [-1.923, 7.693, 3.4], [-5.77, 3.846, 3.4], [-5.77, 7.693, 3.4], [1.923, 7.693, 3.4], [-1.923, 3.846, 3.4], [0.0, 3.846, 4.76], [0.0, 7.693, 4.76], [-3.846, 3.846, 4.76], [-3.846, 7.693, 4.76], [-3.846, 11.539, 4.76], [0.002, 5.77, 6.126], [-0.002, 9.606, 6.127], [-3.851, 5.77, 6.112], [-3.848, 9.618, 6.123], [0.004, 1.926, 6.112], [-5.77, 5.778, 7.453], [1.92, 5.802, 7.486], [-1.927, 9.58, 7.479], [-1.931, 5.736, 7.475], [-1.914, 1.898, 7.484], [-5.762, 3.84, 8.768], [1.898, 3.869, 8.798], [-1.948, 7.639, 8.849], [-1.944, 3.805, 8.85], [1.902, 7.711, 8.899], [-3.771, 11.465, 10.196], [0.053, 3.88, 10.264], [-3.914, 7.669, 10.22], [-0.057, 7.725, 10.297], [-3.965, 3.832, 10.314], [-2.02, 5.616, 11.033], [-1.996, 1.997, 11.316], [0.698, 1.878, 11.419], [-3.42, 9.531, 11.564], [-0.96, 9.621, 11.53], [0.658, 5.868, 11.6], [-4.655, 5.808, 11.632], [-3.488, 4.099, 13.543], [2.449, 6.135, 13.685], [-1.458, 8.276, 13.831], [-0.666, 5.258, 13.919], [0.469, 2.392, 14.055], [-2.355, 1.331, 14.191], [-4.305, 7.165, 14.168], [-6.307, 3.398, 14.172], [0.436, 7.094, 16.142], [-5.263, 5.245, 16.273], [-1.51, 3.364, 16.252], [-3.412, 9.128, 16.244], [-2.448, 6.242, 16.704], [-4.35, 2.335, 16.695], [1.404, 4.301, 16.717], [-0.507, 0.447, 16.731], [-1.455, 8.124, 19.082], [2.387, 6.209, 19.073], [-3.371, 4.285, 19.112], [0.466, 2.347, 19.09], [-0.494, 5.231, 19.055], [-4.346, 7.165, 19.056], [-2.424, 1.404, 19.004], [-6.25, 3.31, 19.05], [0.466, 7.166, 21.423], [-3.386, 9.088, 21.408], [-1.459, 3.313, 21.426], [-5.311, 5.248, 21.424], [-2.42, 6.198, 21.926], [1.42, 4.285, 21.931], [-4.343, 2.354, 21.921], [-0.501, 0.433, 21.92], [-0.5, 5.243, 23.966], [-4.342, 7.162, 23.963], [-2.422, 1.391, 23.962], [-6.268, 3.316, 23.954], [-1.463, 8.127, 24.452], [2.388, 6.198, 24.462], [-3.384, 4.276, 24.463], [0.466, 2.355, 24.465], [-5.301, 5.237, 26.811], [-1.456, 3.312, 26.809], [-3.382, 9.082, 26.809], [0.464, 7.157, 26.811], [-2.418, 6.196, 26.812], [1.427, 4.273, 26.818], [-4.343, 2.348, 26.818], [-0.494, 0.429, 26.813], [-4.35, 7.157, 29.168], [-0.492, 5.232, 29.169], [-6.262, 3.305, 29.168], [-2.43, 1.388, 29.164], [-3.383, 4.276, 29.664], [0.457, 2.341, 29.669], [-1.462, 8.109, 29.667], [2.394, 6.2, 29.674], [-2.42, 6.192, 31.72], [1.427, 4.267, 31.696], [-4.346, 2.348, 31.697], [-0.493, 0.421, 31.712], [-5.305, 5.227, 32.214], [-1.464, 3.309, 32.212], [-3.379, 9.074, 32.221], [0.466, 7.158, 32.215], [-4.33, 7.155, 34.551], [-0.514, 5.23, 34.53], [-6.281, 3.306, 34.559], [-2.406, 1.394, 34.537], [-3.403, 4.251, 34.581], [0.482, 2.352, 34.589], [-1.439, 8.137, 34.583], [2.363, 6.187, 34.586]]}}], "notes_on_the_results": {"notes": ["the search could add or remove atoms at the chemical potentials given, as if from a reservoir, and the interface energy includes what that gained; had the two crystals been their only source, with pure elements left over, the same cells would give 1.38 J/m², or less if those elements reacted in turn"]}, "run_times": ["structure search with the learned potential PET-MAD (182 atoms): 865 s on 16 vCPUs (AMD EPYC).", "r²SCAN relaxation in our DFT code (182 atoms): 304 s on 16 vCPUs (Intel Xeon).", "r²SCAN single point in our DFT code (182 atoms): 590 s on 60 vCPUs (AMD EPYC)."]}